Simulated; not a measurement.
{"fragment": "CCCHCCF", "formula": "C5HF", "face": "θ-CuAl₂(001)", "about": "Part of a network of reactions for the thermal atomic layer deposition of CuAl2 on itself. The slab was cut from the crystal at rev-vdW-DF2's lattice (a = 6.044, c = 4.870 Å), and is 7.1 Å thick, with its lowest 55% of atoms held and Al outermost. In rev-vdW-DF2 it had the lowest surface energy of 29 endings of 9 low-index faces that aren't polar, each in its smallest cell, at chemical potentials midway between those of the film's equilibria with its two neighbouring solids. In rev-vdW-DF2's tests of this slab with Cl, CO and an adatom, a finer k-mesh than the energies' moved an energy of adsorption by up to 0.07 eV (5.8%), a wider cell (where the site was the same) by 0.02 eV (1.8%), and more held layers by 0.10 eV (8.0%), where the percentages are of those energies' mean size. The film is taken to be this form of the crystal, though it may grow in another, or be amorphous.", "method": "Plane-wave PAW DFT. rev-vdW-DF2 made the structures and vibrations, from starts that learned potentials proposed, and r²SCAN+rVV10, optB88-vdW and RPBE are single points on those structures. optB88-vdW is close kin to rev-vdW-DF2, so their agreement shows little, and RPBE has no dispersion, so it binds large fragments too weakly. A star marks what is adsorbed. Each fragment is alone in its cell on a clean face, where a film that grows is crowded and rough. Energies are electronic, with no zero-point energy unless they say so. The slab is Al64Cu24, with its lowest 48 atoms held, in a cell of 1.46 nm² by 25 Å, with a dipole correction. Its k-mesh is 3×3 for structures and 3×3 for energies, which are extrapolated from a Gaussian smearing of 0.2 eV. Each energy had a search for lower electronic states. rev-vdW-DF2's also tested for a magnet, and the other methods have spin only where it found one. Free molecules and solids were relaxed in rev-vdW-DF2 too, in cells and meshes of their own, and each method has one cutoff for them and the slab. Atoms count as bonded within 1.22 times the sum of their covalent radii plus 0.1 Å, and hollows of different stacking aren't told apart. Wavenumbers are with the slab held still, so by the reduced mass the stretch of a bond to one of its atoms is too low, by up to about half where that atom is much the lighter.", "search": "The learned potential PET-MAD relaxed 112 starts, which were made by docking it at random sites. It then tried 96 changes to the lowest. Another learned potential relaxed 144 more starts. DFT relaxed 5 of the proposed structures.", "known_errors": ["Against 9 binding energies of H, O and small molecules on Ru, Rh and Ir, derived from measurements, the mean absolute error was 0.33 eV (29% of the mean size) in rev-vdW-DF2, 0.49 (43%) in r²SCAN+rVV10, 0.33 (29%) in optB88-vdW and 0.29 (25%) in RPBE. In rev-vdW-DF2, all of them were too strong. RPBE's error is mostly that of NH₃ and two alkanes, which it binds too weakly or not at all. In rev-vdW-DF2, 7 differences between them of over 0.2 eV (0.61 on average) were 25% off, and 100% had the right sign. So rev-vdW-DF2 missed our pass mark (0.2 eV and 25%, with differences under 50% off and 85% right in sign). Trends between faces are barely tested. No measured case had a halogen, a precursor or a large ligand, or was on Mo or a compound.", "A random 75 early fragments were searched again, about three times as hard and from another seed. In rev-vdW-DF2 that found a state over 0.1 eV lower (3% of a mean formation energy) in 6 of them, by at most 0.8 eV. The larger ones among them had had about 50 to 65 starts on PET-MAD, where later ones have 112."], "first_starts_that_became_something_else_on_PET-MAD": {"CCCHCC* + F*": 47, "cyclo[CCCFCCH]*": 1, "cyclo[CCCH(CCF)]*": 1}, "formation_energy_eV": {"reaction": "5 CH4(g) + HF(g) → CCCHCCF* + 10 H2(g)", "rev-vdW-DF2": 7.76, "r²SCAN+rVV10": 8.51, "optB88-vdW": 7.47, "RPBE": 9.06, "range": "1.59 eV, 19% of their mean size (1.04 eV without RPBE)", "signs": "agree"}, "in_rev-vdW-DF2": {"bonded": "C to 2 Al (×2); C to 1 Al", "bonds_to_the_slab_Å": {"C1–Al(s)": [2.0, 2.03], "C5–Al(s)": [2.0], "C6–Al(s)": [2.04, 2.28]}, "own_bonds_Å": {"C1–C2": 1.28, "C2–C3": 1.36, "C3–H4": 1.09, "C3–C5": 1.43, "C5–C6": 1.39, "C6–F7": 1.4}, "bader_charge_e": -3.1, "bader_charges_e": {"C1": -1.08, "C2": -0.37, "C3": 0.05, "H4": 0.07, "C5": -0.67, "C6": -0.45, "F7": -0.64}, "work_function_eV": {"clean": 4.06, "with_it": 4.31}, "largest_move_of_a_slab_atom_Å": 0.68, "poses_and_their_eV_above_it_on_the_structures_mesh": [["C to 2 Al (×2); C to 1 Al", 0.0], ["C to 2 Al; C to 1 Al (×2)", 0.06], ["C to 3 Al; C to 1 Al (×2); C to 2 Al", 0.18], ["C to 2 Al (×2); C to 1 Al (×2)", 0.36], ["C to 2 Al (×3)", 0.4]], "structure_Å": "C1 0.00 0.00 1.32; C2 0.82 0.54 2.16; C3 1.87 1.23 2.68; H4 2.15 1.20 3.73; C5 2.62 1.94 1.69; C6 3.86 2.57 1.77; F7 4.48 2.64 3.02; Al(s) 0.82 -1.31 0.00; Al(s) -1.40 0.84 0.16; Al(s) 1.84 1.81 -0.14; Al(s) 4.24 3.96 0.33; Al(s) 4.71 1.01 0.35"}, "run_times": ["a search for a fragment's poses with the learned potential PET-MAD (95 atoms): 972 s on 16 vCPUs (AMD EPYC).", "relaxations with a learned potential, and not DFT (95 atoms): 13 s on one shared H100.", "rev-vdW-DF2 relaxation of a slab, 6 runs (88 to 95 atoms): 45 to 211 s each on 16 vCPUs (AMD EPYC).", "rev-vdW-DF2 single point on a slab, with a search for lower electronic states, 4 runs (88 to 95 atoms): 29 to 303 s each on 16 vCPUs (AMD EPYC).", "r²SCAN+rVV10 single point on a slab, with a search for lower electronic states, 2 runs (88 to 95 atoms): 112 to 231 s each on 16 vCPUs (AMD EPYC).", "optB88-vdW single point on a slab, with a search for lower electronic states, 2 runs (88 to 95 atoms): 32 to 71 s each on 16 vCPUs (AMD EPYC, Intel Xeon).", "RPBE single point on a slab, with a search for lower electronic states, 2 runs (88 to 95 atoms): 34 to 37 s each on 16 vCPUs (AMD EPYC).", "rev-vdW-DF2 force constants of an adsorbate by finite differences in the DFT code, 2 runs (95 atoms): 489 to 910 s each on 16 vCPUs (AMD EPYC)."]}